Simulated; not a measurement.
{"formula": "V3Ga2N", "space_group": "P4_132", "property": "electric field gradients and quadrupole couplings", "method": {"name": "r²SCAN", "program": "dft", "known_error": "In our tests on 74 crystals, 83 quadrupole couplings of various elements lay typically 10% from the measured ones, and within 25% four times in five, though small ones can be far off."}, "notes": ["The gradients are for atoms at rest. Vzz is the tensor's principal value of largest size. A coupling is the size of eQVzz/h, for the isotope's tabulated quadrupole moment Q (Stone, IAEA, INDC(NDS)-0833, 2021)."], "caution": "Some of these results are doubtful; see the notes after them.", "structure": {"cell": {"a": 6.557}, "sites": [["V", "12d", 0.125, 0.2071, 0.4571], ["Ga", "8c", 0.0691, 0.0691, 0.0691], ["N", "4a", 0.375, 0.375, 0.375]], "relaxed_in": "r²SCAN", "starting_structure": "a calculated one from the Materials Project"}, "values": {"sites": {"V": {"Vzz_1e21_V_per_m2": 5.29, "asymmetry": 0.59, "isotope": "51V", "quadrupole_coupling_size_MHz": 6.65, "highest_NQR_line_MHz": 1.37}, "Ga": {"Vzz_1e21_V_per_m2": -4.11, "asymmetry": 0.0, "Vzz_axis": "along ⟨111⟩", "isotope": "69Ga", "quadrupole_coupling_size_MHz": 17.0, "highest_NQR_line_MHz": 8.5}, "N": {"Vzz_1e21_V_per_m2": -0.8, "asymmetry": 0.0, "isotope": "14N", "quadrupole_coupling_size_MHz": 0.397, "highest_NQR_line_MHz": 0.297}}}, "ground_state": {"method": "r²SCAN", "program": "dft", "energy_above_hull_meV_per_atom": 5, "magnetic_order": "none"}, "notes_on_the_results": {"notes": ["Among the atoms of Ga, Vzz lies along 4 different directions.", "By Löwdin's projections, Ga's p orbital along the axis of Vzz holds 0.95 electrons, and the two across it 0.82 each on average. These counts move charge from anions to cations, so they compare only between sites with like neighbours, and to about 0.03 electron. In our tests an imbalance of under 0.2 electron followed the gradient poorly.", "At V and N, a coarser mesh of k-points may change the gradient by up to a quarter, or by 0.04 × 10²¹ V/m² where it is small."]}, "run_times": {"this_property": ["r²SCAN single point with electric field gradients, 2 runs (24 atoms): 13 s (500 k-points) and 17 s (686 k-points) on 16 vCPUs (AMD EPYC).", "r²SCAN single point (24 atoms, 500 k-points): 20 s on 16 vCPUs (AMD EPYC).", "Together these used 13 vCPU-minutes."]}}